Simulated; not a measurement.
{"formula": "KTl2NpCl8", "space_group": "P2/m", "property": "Mössbauer parameters", "of": {"nucleus": "237Np"}, "method": {"name": "r²SCAN+rVV10", "program": "dft", "known_error": "In our tests its isomer shifts missed 6 measured ones by 6 mm/s on average, of a range of 92."}, "notes": ["The parameters are for atoms at rest. They are calculated with harder PAW data than usual. Velocities are for the γ ray of 59.54 keV. The coupling is eQVzz, for the ground level's tabulated quadrupole moment Q of +3886 mb (Stone, IAEA, INDC(NDS)-0833, 2021).", "The isomer shift is against NpAl₂, from the density at the nucleus by a straight line that is fitted to the measured shifts of 6 sites. So few sites, of which only one is in a metal, make the known error itself unsure. The one of Np(VI) was missed by 16 mm/s when it was left out of the fit. We haven't compared this nucleus's calculated couplings with measured ones.", "Spin–orbit coupling is left out, which can move the gradients at and beside Tl and Np. In our tests it moved some heavy elements' by next to nothing, and Bi's in Bi₂Se₃ by over half.", "The gradients are those of the magnetic state, whose order, uneven filling of the orbitals or slight distortion can give a site a gradient or an asymmetry that the structure's symmetry forbids.", "The remaining notes are on the crystal's structure and ground state.", "A partly filled 5f shell has several states in r²SCAN, and a calculation can end in one that is up to 0.1 eV per atom above the lowest, with another gap and another ranking of the magnetic orders.", "The ground state's moments on neptunium are the spins alone, without the orbital moments that spin–orbit coupling brings. The real moments on neptunium, and their order, may be quite different, or they may vanish.", "r²SCAN+rVV10 can give a metal moments that are too large, or that the real one lacks, and can choose the wrong order."], "caution": "The crystal's structure or ground state is in some doubt; see the notes after the results.", "values": {"sites": {"Np": {"isomer_shift_mm_per_s": -6, "quadrupole_coupling_mm_per_s": null}}}, "structure": {"cell": {"a": 6.599, "b": 8.95, "c": 6.604, "beta": 91.59}, "sites": [["K", "1a", 0, 0, 0], ["Tl", "2l", 0.5, 0.2456, 0.5], ["Np", "1b", 0, 0.5, 0], ["Cl", "2m", 0.3829, 0, 0.2611], ["Cl", "2n", 0.3392, 0.5, 0.2103], ["Cl", "4o", 0.1273, 0.289, 0.7624]], "relaxed_in": "r²SCAN+rVV10", "starting_structure": "a calculated one from the Alexandria database"}, "ground_state": {"method": "r²SCAN+rVV10", "program": "dft", "energy_above_hull_meV_per_atom": 112, "magnetic_order": "ferromagnetic"}, "notes_on_the_results": {"notes": ["At Np the calculation gives a quadrupole coupling eQVzz of −24.61 mm/s, from Vzz = −12.6 at 43° to its shortest bond (to Cl) and η = 0.95, with Vzz in 10²¹ V/m².", "No quadrupole coupling is given as a value, since the f shell may be partly filled, and this calculation can't be relied on for which of its orbitals are filled.", "No hyperfine field is given, since at Np it usually comes mostly from the 5f electrons' orbital moment, which needs spin–orbit coupling.", "The remaining notes are on the crystal's structure and ground state.", "The crystal's strongest bonds, judged by their lengths, formed layers before its relaxation, and now form a three-dimensional network.", "r²SCAN puts the filled 5f levels of neptunium too high and the empty ones too low, which can close a gap, and then makes its magnetic order unreliable. Such salts are usually insulators, so the real crystal may well have a gap."]}, "run_times": {"this_property": ["r²SCAN+rVV10 single point with electric field gradients, 2 runs (12 atoms, spin-polarised, 800 eV cutoff): 6.0 min (240 k-points) and 12 min (490 k-points) on 16 vCPUs (Intel Xeon)."]}}